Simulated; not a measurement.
{"formula": "Ca3Rh2Zn", "space_group": "R-3c", "property": "plasma frequency and Fermi velocity", "method": {"name": "r²SCAN", "program": "The DFT code and BoltzTraP2 26.3.1", "known_error": "In our tests on 28 metals, its plasma frequencies missed the measured ones by 13% in the median and were mostly too high, most of all in the magnets Fe and FeSn, at 1.7 and 2.6 times the measured."}, "notes": ["BoltzTraP2 interpolated the bands from 4131 irreducible k-points. The sums over the Fermi surface are at 300 K, without spin–orbit coupling. The plasma frequency is Drude's, unscreened. All electrons are taken to have one mean free path λ, which isn't calculated. Correlations that make electrons heavier are left out."], "values": {"plasma_frequency_eV": 3.69, "rms_fermi_velocity_1e5_m_per_s": 5.5, "resistivity_times_mean_free_path_1e-16_ohm_m2": 21.5, "lowest_plasma_frequency_eV": 2.46, "highest_plasma_frequency_eV": 5.37, "resistivity_times_mean_free_path_along_best_axis_1e-16_ohm_m2": 10.7, "resistivity_times_mean_free_path_along_worst_axis_1e-16_ohm_m2": 43.4}, "structure": {"cell": {"a": 8.227, "c": 14.832}, "sites": [["Ca", "18e", 0.3191, 0, 0.25], ["Rh", "12c", 0, 0, 0.1625], ["Zn", "6b", 0, 0, 0]], "relaxed_in": "r²SCAN", "starting_structure": "a calculated one from the Alexandria database"}, "ground_state": {"method": "r²SCAN", "program": "dft", "energy_above_hull_meV_per_atom": 79, "magnetic_order": "none"}, "notes_on_the_results": {"notes": ["The plasma frequency is 2.46 eV in the ab plane and 5.37 along c, with a root mean square of 3.69. On their own k-mesh, these sums have 0.42 states per eV and atom at the Fermi level.", "The resistivity times λ is 43.4 × 10⁻¹⁶ Ω m² in the ab plane and 10.7 along c, with a harmonic mean of 21.5."]}, "run_times": {"this_property": ["r²SCAN single point with band energies, 14 runs (12 atoms, 175 k-points): from 8 s (bands at 44 k-points) to 66 s (bands at 598 k-points) on 16 vCPUs (AMD EPYC), summing to 8.5 min.", "BoltzTraP2, band interpolation and Boltzmann transport, 5 runs (12 atoms, 5 bands): from 3 s (44 irreducible k-points) to 14 s (1,572 irreducible k-points) on 4 vCPUs, summing to 32 s.", "BoltzTraP2, band interpolation and Boltzmann transport (12 atoms, 5 bands, 4,131 irreducible k-points): 73 s on 32 vCPUs (AMD EPYC).", "Together these used 3.0 vCPU-hours."]}}